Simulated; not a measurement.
{"formula": "CoSi64", "space_group": "R-3m", "property": "Bader charges", "method": {"name": "r²SCAN, with Bader's analysis of the density", "program": "our DFT code", "known_error": "In our tests on over 100 crystals, our DFT code's and VASP's mean charges of an element differed by 0.01 e in the median, and by about 0.3 e at most, in perchlorates, where our DFT code's match a calculation with all the electrons."}, "notes": ["Sites are numbered by element in the order of the structure's list, and are given only where an element's atoms differ by 0.05 e or more.", "A Bader charge is not an oxidation state: in a salt it's usually smaller, and in an alloy it also counts how the atoms share the space.", "Our own script averages the atoms' charges, and gives any maximum of the density on a bond between two like atoms of a non-metal or metalloid to those atoms.", "The remaining notes are on the crystal's structure and ground state.", "r²SCAN puts the magnetic metals Cr, Fe and Co too low in energy beside many of their compounds, so one that has been made can seem unstable, most of all where that element is among its competing phases.", "In an intermetallic compound, boride, carbide or silicide of a transition metal, the gap in r²SCAN can be too wide as well as too narrow.", "r²SCAN can choose the wrong magnetic order, or give one to a crystal that really has none."], "caution": "The crystal's structure or ground state is in some doubt; see the notes after the results.", "values": {"mean_charges_e": {"Co": -0.1, "Si": 0.0}, "charges_of_unlike_sites_e": {"Si1": -0.01, "Si2": 0.0, "Si3": 0.0, "Si4": 0.0, "Si5": -0.01, "Si6": -0.06, "Si7": 0.08, "Si8": 0.01, "Si9": 0.0, "Si10": 0.0}, "mean_basin_volumes_Å3": {"Co": 13.7, "Si": 20.0}}, "structure": {"cell": {"a": 15.419, "c": 18.889}, "sites": [["Co", "3a", 0, 0, 0], ["Si", "6c", 0, 0, 0.1865], ["Si", "6c", 0, 0, 0.3117], ["Si", "18h", 0.0832, 0.9168, 0.3538], ["Si", "18h", 0.0831, 0.9169, 0.4788], ["Si", "18h", 0.0839, 0.9161, 0.8538], ["Si", "18h", 0.0857, 0.9143, 0.9786], ["Si", "18h", 0.1672, 0.8328, 0.0228], ["Si", "18h", 0.1666, 0.8334, 0.1474], ["Si", "36i", 0.0003, 0.2504, 0.8118], ["Si", "36i", 0.0002, 0.2501, 0.687]], "relaxed_in": "r²SCAN", "starting_structure": "a calculated one from the Open Quantum Materials Database"}, "ground_state": {"method": "r²SCAN", "program": "our DFT code", "energy_above_hull_meV_per_atom": 44, "magnetic_order": "ferromagnetic", "kind_of_order_is_decided_in_this_method": false}, "notes_on_the_results": {"notes": ["The remaining notes are on the crystal's structure and ground state.", "The magnetic order is undecided, since the lowest states are too close to rank with confidence. The spins lie 10.9 Å or more apart and hardly couple, so they would be paramagnetic at all but the lowest temperatures.", "The gap depends on the order: in r²SCAN and on the same k-points, another state, with opposed spins and no net moment, has a gap that is 0.06 eV wider."]}, "run_times": {"this_property": ["Our DFT code, r²SCAN single point with Bader charges (65 atoms, 32 k-points, spin-polarised): 1.7 min on 16 vCPUs (AMD EPYC)."]}}